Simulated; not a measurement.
{"guest": "Al", "face": "tetragonal MoSi₂(110)", "about": "Al in place of Mo, from the face inwards. That bears on whether it gathers at the face of a growing film of MoSi2, or is buried in it. The face was cut from the crystal with a = 3.22, c = 7.87 Å, with Mo and Si outermost.", "method": "Plane-wave PAW DFT in VASP 6.6.1, with its usual datasets at 450 eV. rev-vdW-DF2 made the structures, from the proposals of the learned potential PET-MAD. RPBE, BEEF-vdW and r²SCAN+rVV10 are single points on those, with all lengths scaled to each one's own lattice. The face is an ideal one, in a small cell with no other defect, and energies are electronic unless they say otherwise. The slab is Mo18Si36, 11.4 Å thick with its lowest 18 atoms held, in a cell of 0.54 nm² by 24.9 Å. Its k-mesh is 3×3 for structures and 5×5 for energies, which are extrapolated from a Gaussian smearing of 0.2 eV, and have a dipole correction. The slab's runs have no spin, and each state was tested for a magnet from one start in rev-vdW-DF2. Against rev-vdW-DF2's, lengths are +0.5% in RPBE, +0.0% in BEEF-vdW, -0.5% in r²SCAN+rVV10. The guest is counted from solid Al, and the atom that it replaces from solid Mo, which needn't be in equilibrium with this compound.", "search": "One Mo atom was replaced in each of 3 of its planes. At each site, PET-MAD relaxed 32 starts up to 1.5 Å off the site, and DFT the lowest one or two that stayed within 2.4 Å of it and left the other atoms on theirs. Any structure in which whole planes of the film had slid was set aside, even if lower, since these values are for the unfaulted film. The guest may be lower between the atoms, on top of the face, or where a neighbour has filled the site, none of which is sought here, and nor is any barrier.", "known_errors": ["Our check against measurements, mostly quoted ones, had only lone atoms in pure metals, with no halogen and only two on a lattice site. It added the interstitials' zero-point energies. For the deepest H's energy against the enthalpy of solution in the bulk, in 14 cases (H), rev-vdW-DF2 was off by a mean 0.11 eV (24% of their mean size), and by 21% in the changes between them, which met our mark. The first figure is 42% in RPBE, 52% in BEEF-vdW and 23% in r²SCAN+rVV10. For the face's state against the deepest, beside the enthalpy of segregation, in 15 cases (C, S, Si and H), rev-vdW-DF2 was off by a mean 0.29 eV (23% of their mean size), and by 56% in the changes between them, which missed our mark. The first figure is 25% in RPBE, 25% in BEEF-vdW and 30% in r²SCAN+rVV10. Those on a lattice site were off by 0.70 eV (50%) and 0.75 eV (79%), against measurements that we had marked beforehand as weak.", "In random samples, the differences between a case's states and tops moved by a mean 0.01 eV (1% of their mean size) and at most 0.10 eV, in 174 cases, with two more k-points each way in rev-vdW-DF2. Lone atoms' formation energies then moved by a mean 0.01 eV (1% of their mean size) and at most 0.14 eV, in 171 cases. The Bader charges' grid wasn't tested.", "Our DFT code, a second code with its own datasets, differed on the energies between states and tops by a mean 0.02 eV (1% of their mean size) and at most 0.14 eV, in 122 cases, and in r²SCAN+rVV10 by a mean 0.02 eV (1% of their mean size) and at most 0.15 eV, in 122 cases. It didn't repeat the formation energies.", "On lattice sites, a larger slab moved those differences in rev-vdW-DF2 by a mean 0.11 eV (13% of their mean size) and at most 0.53 eV, in 18 cases, and the formation energies by a mean 0.09 eV (5% of their mean size) and at most 0.59 eV, in 20 cases.", "Between the atoms, a larger slab moved those differences in rev-vdW-DF2 by a mean 0.08 eV (4% of their mean size) and at most 0.37 eV, in 9 cases, and the formation energies by a mean 0.05 eV (4% of their mean size) and at most 0.20 eV, in 9 cases.", "With three times the starts, on the same potential, 1 of 119 states and 1 of 15 tops were new or over 0.05 eV lower."], "sites": [{"site_under_the_outermost_atoms_Å": 0.1, "the_guest_lies": "in the site", "formation_energy_eV": {"rev-vdW-DF2": 0.65, "RPBE": 0.81, "BEEF-vdW": 0.82, "r²SCAN+rVV10": 0.87, "range": "0.22 eV, 28% of their mean size", "signs": "agree"}, "energy_over_that_at_4.6_Å_eV": {"rev-vdW-DF2": -2.48, "RPBE": -2.37, "BEEF-vdW": -2.44, "r²SCAN+rVV10": -2.64, "range": "0.27 eV, 11% of their mean size", "signs": "agree"}, "in_rev-vdW-DF2": {"move_off_the_site_Å": 0.0, "height_over_the_clean_face's_outermost_atoms_Å": -0.1, "nearest_neighbours_Å": {"Si": [2.61, 2.61, 2.68, 2.68, 2.7, 2.7, 2.7, 2.7], "Mo": [3.12, 3.12]}, "bader_charge_e": 1.43, "largest_move_of_a_film_atom_Å": 0.1, "it_and_its_neighbours_Å": "Al 0.00 0.00 -0.10; Si -0.66 1.14 -2.35; Si 0.66 -1.14 -2.35; Si 1.34 -2.32 0.01; Si -1.34 2.32 0.01; Si 1.40 2.30 0.05; Si -1.40 -2.30 0.05; Si 2.69 0.06 0.05; Si -2.69 -0.06 0.05; Mo 1.95 1.12 -2.27; Mo -1.95 -1.12 -2.27"}}, {"site_under_the_outermost_atoms_Å": 2.3, "the_guest_lies": "in the site", "formation_energy_eV": {"rev-vdW-DF2": 2.67, "RPBE": 2.74, "BEEF-vdW": 2.84, "r²SCAN+rVV10": 3.06, "range": "0.39 eV, 14% of their mean size", "signs": "agree"}, "energy_over_that_at_4.6_Å_eV": {"rev-vdW-DF2": -0.46, "RPBE": -0.43, "BEEF-vdW": -0.41, "r²SCAN+rVV10": -0.44, "range": "0.05 eV, 11% of their mean size", "signs": "agree"}, "in_rev-vdW-DF2": {"move_off_the_site_Å": 0.37, "height_over_the_clean_face's_outermost_atoms_Å": -1.94, "nearest_neighbours_Å": {"Si": [2.68, 2.68, 2.68, 2.68, 2.68, 2.68, 2.69, 2.69, 2.88, 2.88], "Mo": [2.84, 2.84]}, "bader_charge_e": 1.7, "largest_move_of_a_film_atom_Å": 0.41, "it_and_its_neighbours_Å": "Al 0.00 0.00 -1.94; Si 1.33 -2.31 -2.22; Si -2.66 -0.03 -2.27; Si 1.36 2.29 -2.27; Si -1.33 2.31 -2.22; Si -1.36 -2.29 -2.27; Si 2.66 0.03 -2.27; Si 0.66 -1.14 0.41; Si -0.66 1.14 0.41; Mo -1.91 -1.10 -0.15; Mo 1.91 1.10 -0.15; Si 0.64 -1.11 -4.52; Si -0.64 1.11 -4.52"}}, {"site_under_the_outermost_atoms_Å": 4.6, "the_guest_lies": "in the site", "formation_energy_eV": {"rev-vdW-DF2": 3.14, "RPBE": 3.17, "BEEF-vdW": 3.26, "r²SCAN+rVV10": 3.51, "range": "0.37 eV, 11% of their mean size", "signs": "agree"}, "in_rev-vdW-DF2": {"move_off_the_site_Å": 0.15, "height_over_the_clean_face's_outermost_atoms_Å": -4.41, "nearest_neighbours_Å": {"Si": [2.66, 2.66, 2.67, 2.67, 2.67, 2.67, 2.67, 2.67, 2.78, 2.78], "Mo": [3.07, 3.07]}, "bader_charge_e": 1.72, "largest_move_of_a_film_atom_Å": 0.17, "it_and_its_neighbours_Å": "Al 0.00 0.00 -4.41; Si -1.33 2.31 -4.52; Si 1.33 -2.30 -4.52; Si -0.65 1.14 -2.09; Si 0.66 -1.13 -2.09; Si -2.67 -0.04 -4.53; Si -1.37 -2.29 -4.53; Si 1.37 2.29 -4.53; Si 2.67 0.04 -4.53; Si -0.64 1.12 -6.87; Si 0.65 -1.12 -6.87; Mo -1.94 -1.12 -2.31; Mo 1.94 1.12 -2.31"}}], "run_times": ["rev-vdW-DF2 single points on a crystal at several volumes in VASP, 3 runs (1 to 3 atoms): 353 to 444 s each on 16 vCPUs (AMD EPYC).", "RPBE single points on a crystal at several volumes in VASP, 3 runs (1 to 3 atoms): 19 to 72 s each on 16 vCPUs (AMD EPYC).", "BEEF-vdW single points on a crystal at several volumes in VASP, 3 runs (1 to 3 atoms): 347 to 454 s each on 16 vCPUs (AMD EPYC).", "r²SCAN+rVV10 single points on a crystal at several volumes in VASP, 3 runs (1 to 3 atoms): 94 to 568 s each on 16 vCPUs (AMD EPYC).", "a search with the learned potential PET-MAD, 4 runs (54 atoms): 37 to 50 s each on 16 vCPUs (AMD EPYC).", "rev-vdW-DF2 relaxation of a slab in VASP, with the learned potential PET-MAD choosing the steps, 5 runs (54 atoms): 353 to 584 s each on 16 vCPUs (AMD EPYC, Intel Xeon).", "rev-vdW-DF2 single point on a slab in VASP, with Bader's charges by critic2, 4 runs (54 atoms): 416 to 708 s each on 16 vCPUs (AMD EPYC, Intel Xeon).", "RPBE, BEEF-vdW and r²SCAN+rVV10 single points on a slab in VASP, 4 runs (54 atoms): 1,858 to 2,328 s each on 16 vCPUs (AMD EPYC, Intel Xeon).", "rev-vdW-DF2 test for spin in VASP, 4 runs (54 atoms): 1,227 to 5,185 s each on 16 vCPUs (AMD EPYC, Intel Xeon)."]}